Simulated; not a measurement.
{"material": "amorphous SiO₂/largely crystalline HfO₂ with an oxide layer of Te", "family": "dipole layers between amorphous silica and largely crystalline hafnia", "design": {"dopant": "Te", "codopant": null, "share": 50}, "added_cations_1e14_per_cm2": {"Te": 7.26}, "method": "Learned potentials made this structure. NEP89 quenched the two films, and PET-MAD relaxed them, and then, with every mass set to 25 u, melted the middle of the stack at 5000 K, held it at 3200 K for 4.5 ps, cooled it to 1400 K in 9 ps and then to 100 K, and relaxed it. r²SCAN at 500 eV (PAW, Γ point, dipole correction) then relaxed it for up to 12 steps, towards 0.12 eV/Å. Atoms tagged 0 stayed where the potentials put them, and those tagged 2 moved as one body. The undoped stacks' and crystalline oxides' values were calculated beforehand in the DFT code, with the same PAW files. A threshold shift is the vacuum step of a blank, which is the same stack with a layer of HfO₂, less this stack's.", "check_against_measurements": "This method missed its check: for six elements, differences between mean shifts were 0.32 V off, where 0.25 was allowed and predicting no change gives 0.44. That supports a large change's direction, and not its size. The other quantities are unchecked. No measured shift was compared for Te.", "limits": "There is no silicon channel, gate metal or fixed charge, and the layer was put at the interface by hand. The potentials have no explicit long-range electrostatics. PET-MAD's energies favour large dipoles more than r²SCAN's do, so it probably exaggerates differences between layers. The slab's free faces can set its gap. The melt's height is fixed by an assumed volume for each oxide, which the added thickness mostly repeats.", "note": "This is one small glass. Its step scatters from glass to glass by 0.6 to 1.2 V, depending on the layer, so only the mean of many is a prediction. A state's shares are as the DFT code divides it among the atoms, and another division would give other shares.", "zero_of_the_shifts": "The blank only adds HfO₂ to HfO₂, which should shift nothing, yet its vacuum step lies 0.26 ± 0.05 V from that of the stack with no layer, for an unknown cause. So the zero of these shifts is unsure by about that much, and those from the blank were mostly more negative than the measured ones.", "threshold_shift_of_all_cells_V": {"mean": -0.907, "standard_error": 0.072, "cells": 128, "mean_from_the_stack_with_no_layer": -0.642}, "r2SCAN": {"vacuum_step_hafnia_less_silica_eV": -2.179, "slab_gap_eV": 3.121, "highest_filled_state_shares": {"Si": 0.03, "O": 0.83, "Hf": 0.0, "Te": 0.14}, "lowest_empty_state_shares": {"Si": 0.0, "O": 0.46, "Hf": 0.09, "Te": 0.45}, "threshold_shift_V": 0.262, "largest_force_left_eV_per_angstrom": 0.352, "dopants": {"Te": {"effective_coordination_number": 3.27, "oxygen_bond_angstrom": 1.928, "share_of_its_oxygens_on_Si": 0.21, "share_of_its_oxygens_on_Hf": 0.58}}, "Si_O_Si_bridges": 44, "oxygens_on_one_Si": 8, "O_O_bonds": 0}, "structure_from_the_learned_potentials": {"cell_angstrom": [10.5, 10.5, 30.0], "elements": "Si Si O O Si O Si O O O O O Si O O O Si O O O O Si O O Si O O O O O Si O O O O O O Si O O Si O O O Si O O O O O O Si O Si O O O Si O Si Si O Si Si Si Si Si O Si O Si O O O O Hf O Hf O O Hf O O Hf Hf Hf O Hf Hf O Hf O O O O O O O O Hf Hf O O O Hf Hf O Hf O O O O O Hf O O Hf Hf O O O Hf O O O O O Hf O O O Hf Hf O O O O Hf Hf Hf O O O O Te O O Te O O O O O O Te O Te O Te Te O O O O O Te Te O", "tags": "111011001010100101001111001110011000111011100111001000000111101000000110222122221111121121111222212122212212221121122211112111211122212211212121111111111111111111111111", "positions_angstrom": [[8.37, 7.928, 14.079], [10.408, 5.053, 11.111], [9.3, 7.848, 9.957], [8.092, 8.083, 7.73], [0.224, 2.878, 9.056], [8.996, 8.128, 12.585], [3.524, 4.917, 7.755], [3.116, 3.634, 6.811], [4.714, 8.446, 10.031], [4.098, 6.416, 5.264], [4.207, 3.124, 11.315], [0.769, 2.7, 5.834], [5.546, 8.416, 14.082], [2.774, 8.664, 6.234], [2.64, 6.227, 7.396], [7.654, 1.532, 9.672], [5.498, 5.743, 5.896], [0.353, 4.348, 9.714], [1.29, 6.825, 5.308], [4.812, 10.078, 5.828], [2.174, 8.756, 10.262], [4.63, 4.501, 10.524], [0.77, 6.426, 11.099], [4.614, 9.582, 14.675], [6.309, 0.128, 6.022], [5.06, 5.32, 7.402], [6.781, 6.881, 10.684], [4.475, 5.946, 11.243], [3.569, 4.537, 9.303], [6.863, 2.955, 7.465], [2.055, 2.389, 6.791], [5.141, 1.936, 9.207], [5.388, 8.137, 12.508], [10.346, 6.828, 7.649], [1.585, 2.335, 8.349], [8.13, 5.674, 8.743], [10.129, 10.025, 11.241], [7.395, 0.816, 11.116], [5.917, 1.164, 11.642], [6.619, 6.899, 5.84], [10.104, 1.112, 11.659], [10.402, 1.868, 10.258], [8.756, 5.146, 11.164], [3.594, 10.123, 8.263], [2.75, 7.057, 6.003], [6.317, 1.577, 14.806], [6.258, 4.381, 10.217], [2.873, 7.348, 12.881], [6.418, 1.572, 5.263], [9.166, 7.465, 5.408], [7.566, 9.704, 10.941], [3.431, 10.082, 6.656], [10.021, 4.987, 5.897], [7.791, 7.989, 6.122], [2.642, 0.963, 6.293], [6.151, 4.342, 5.288], [6.517, 0.387, 7.607], [5.282, 7.372, 11.112], [3.623, 0.414, 10.719], [3.519, 9.546, 9.798], [4.657, 1.66, 10.736], [9.66, 3.036, 7.818], [7.469, 5.475, 10.224], [9.029, 7.041, 8.569], [10.364, 6.546, 6.038], [6.956, 3.012, 5.832], [6.589, 1.735, 8.492], [8.534, 3.008, 5.436], [9.867, 3.431, 6.243], [0.322, 4.195, 12.383], [8.953, 8.887, 11.152], [7.341, 9.453, 5.569], [5.994, 7.331, 24.731], [8.386, 9.08, 22.724], [3.186, 0.33, 24.679], [0.146, 3.919, 19.168], [5.665, 2.081, 22.92], [9.803, 0.327, 23.209], [5.993, 0.332, 24.732], [3.137, 9.082, 22.722], [0.618, 7.255, 19.46], [7.944, 6.37, 14.214], [7.085, 8.899, 14.252], [3.114, 1.887, 20.616], [0.392, 0.592, 19.315], [7.138, 9.08, 24.309], [4.29, 1.824, 19.072], [8.18, 2.045, 20.594], [4.552, 7.331, 23.205], [4.363, 7.357, 21.176], [3.142, 8.912, 20.539], [9.624, 5.711, 19.23], [4.92, 8.914, 19.17], [5.665, 5.58, 22.919], [3.136, 2.082, 22.722], [0.744, 0.328, 24.735], [3.136, 5.584, 22.722], [3.968, 3.844, 20.987], [8.434, 3.832, 24.683], [8.215, 5.61, 20.593], [1.89, 5.578, 24.31], [5.993, 3.832, 24.733], [0.414, 9.08, 22.922], [5.346, 6.998, 14.908], [7.139, 5.58, 24.31], [1.889, 2.079, 24.309], [1.666, 5.297, 19.431], [7.138, 2.08, 24.31], [0.744, 3.829, 24.737], [3.185, 3.831, 24.678], [0.351, 0.077, 17.424], [7.748, 9.143, 18.435], [8.386, 2.082, 22.725], [5.626, 0.378, 19.135], [8.539, 1.394, 12.084], [3.186, 7.331, 24.681], [9.802, 7.328, 23.21], [4.553, 3.832, 23.205], [2.03, 2.969, 14.994], [6.849, 3.824, 20.822], [6.625, 4.588, 15.908], [3.212, 5.772, 20.642], [0.414, 5.579, 22.923], [6.86, 2.176, 18.911], [4.354, 2.79, 16.557], [9.461, 7.343, 21.084], [0.413, 2.079, 22.924], [0.29, 3.235, 14.041], [2.206, 8.346, 18.895], [4.412, 0.242, 21.018], [0.746, 7.329, 24.734], [1.89, 9.078, 24.308], [9.802, 3.828, 23.21], [9.567, 0.401, 21.02], [8.435, 7.331, 24.684], [8.435, 0.329, 24.682], [9.484, 3.838, 21.01], [8.386, 9.101, 20.455], [4.553, 0.332, 23.206], [9.413, 9.269, 17.101], [5.664, 9.082, 22.919], [7.104, 0.258, 20.56], [8.386, 5.583, 22.724], [4.614, 6.023, 19.068], [9.689, 5.764, 16.347], [1.508, 2.436, 19.521], [0.246, 5.285, 14.889], [6.181, 5.325, 14.293], [10.458, 4.195, 17.226], [0.056, 7.26, 17.336], [8.972, 2.754, 14.782], [0.484, 1.548, 12.914], [9.37, 8.262, 15.304], [5.455, 0.279, 17.082], [5.95, 7.355, 18.608], [4.207, 4.562, 14.355], [7.784, 2.04, 16.05], [10.08, 9.09, 19.3], [5.815, 3.844, 19.14], [3.221, 4.138, 15.879], [8.446, 0.3, 16.159], [7.157, 5.187, 18.755], [1.936, 0.142, 20.528], [9.494, 2.114, 19.061], [1.817, 7.299, 21.106], [4.627, 0.902, 15.524], [1.48, 8.005, 11.981], [7.01, 7.361, 20.253]]}, "structure_after_r2SCAN": {"cell_angstrom": [10.5, 10.5, 30.0], "elements": "Si Si O O Si O Si O O O O O Si O O O Si O O O O Si O O Si O O O O O Si O O O O O O Si O O Si O O O Si O O O O O O Si O Si O O O Si O Si Si O Si Si Si Si Si O Si O Si O O O O Hf O Hf O O Hf O O Hf Hf Hf O Hf Hf O Hf O O O O O O O O Hf Hf O O O Hf Hf O Hf O O O O O Hf O O Hf Hf O O O Hf O O O O O Hf O O O Hf Hf O O O O Hf Hf Hf O O O O Te O O Te O O O O O O Te O Te O Te Te O O O O O Te Te O", "tags": "111011001010100101001111001110011000111011100111001000000111101000000110222122221111121121111222212122212212221121122211112111211122212211212121111111111111111111111111", "positions_angstrom": [[8.567, 7.779, 14.13], [10.392, 5.035, 11.131], [9.325, 7.793, 9.98], [8.092, 8.083, 7.73], [0.222, 2.874, 9.047], [9.007, 8.092, 12.597], [3.524, 4.917, 7.755], [3.116, 3.634, 6.811], [4.634, 8.424, 10.149], [4.098, 6.416, 5.264], [4.205, 3.062, 11.307], [0.769, 2.7, 5.834], [5.749, 8.13, 14.191], [2.774, 8.664, 6.234], [2.64, 6.227, 7.396], [7.661, 1.526, 9.668], [5.498, 5.743, 5.896], [0.327, 4.34, 9.729], [1.29, 6.825, 5.308], [4.812, 10.078, 5.828], [2.046, 8.811, 10.084], [4.658, 4.431, 10.528], [0.851, 6.364, 11.193], [4.75, 9.251, 14.763], [6.309, 0.128, 6.022], [5.06, 5.32, 7.402], [6.672, 6.856, 10.582], [4.514, 5.808, 11.357], [3.594, 4.542, 9.309], [6.863, 2.955, 7.465], [2.055, 2.389, 6.791], [5.139, 1.898, 9.209], [5.732, 7.938, 12.606], [10.346, 6.828, 7.649], [1.585, 2.335, 8.349], [8.13, 5.674, 8.743], [10.152, 9.947, 11.201], [7.417, 0.789, 11.097], [5.936, 1.119, 11.632], [6.619, 6.899, 5.84], [10.139, 1.038, 11.594], [10.403, 1.826, 10.216], [8.745, 5.207, 11.171], [3.594, 10.123, 8.263], [2.75, 7.057, 6.003], [6.546, 1.277, 14.76], [6.285, 4.315, 10.211], [3.256, 7.688, 12.331], [6.418, 1.572, 5.263], [9.166, 7.465, 5.408], [7.582, 9.676, 10.932], [3.431, 10.082, 6.656], [10.021, 4.987, 5.897], [7.791, 7.989, 6.122], [2.642, 0.963, 6.293], [6.151, 4.342, 5.288], [6.517, 0.387, 7.607], [5.193, 7.305, 11.212], [3.604, 0.378, 10.735], [3.493, 9.536, 9.784], [4.663, 1.607, 10.736], [9.66, 3.036, 7.818], [7.438, 5.481, 10.206], [9.029, 7.041, 8.569], [10.364, 6.546, 6.038], [6.956, 3.012, 5.832], [6.589, 1.735, 8.492], [8.534, 3.008, 5.436], [9.867, 3.431, 6.243], [0.261, 4.099, 12.374], [8.944, 8.839, 11.158], [7.341, 9.453, 5.569], [6.217, 6.841, 24.679], [8.609, 8.59, 22.671], [3.41, -0.16, 24.626], [0.407, 3.411, 19.115], [5.888, 1.591, 22.868], [10.026, -0.163, 23.157], [6.216, -0.159, 24.679], [3.36, 8.592, 22.669], [0.786, 6.833, 19.375], [8.218, 6.201, 14.278], [7.249, 8.644, 14.538], [3.401, 1.391, 20.573], [0.69, 0.061, 19.303], [7.361, 8.59, 24.256], [4.73, 1.399, 19.139], [8.45, 1.573, 20.553], [4.775, 6.841, 23.152], [4.591, 6.854, 21.116], [3.374, 8.472, 20.49], [9.789, 5.191, 19.14], [5.097, 8.417, 19.083], [5.888, 5.09, 22.867], [3.359, 1.592, 22.67], [0.968, -0.163, 24.682], [3.359, 5.094, 22.67], [4.228, 3.378, 20.93], [8.658, 3.342, 24.631], [8.421, 5.146, 20.525], [2.113, 5.088, 24.257], [6.217, 3.342, 24.68], [0.638, 8.589, 22.869], [5.554, 6.646, 14.9], [7.362, 5.09, 24.257], [2.112, 1.588, 24.257], [1.848, 4.844, 19.378], [7.362, 1.59, 24.257], [0.967, 3.339, 24.685], [3.408, 3.34, 24.625], [0.6, -0.321, 17.374], [7.761, 9.119, 18.458], [8.609, 1.592, 22.672], [6.024, -0.221, 19.031], [8.589, 1.329, 12.066], [3.409, 6.841, 24.628], [10.025, 6.838, 23.157], [4.776, 3.342, 23.153], [2.313, 2.804, 14.805], [7.083, 3.279, 20.774], [6.969, 4.215, 15.677], [3.41, 5.3, 20.579], [0.637, 5.088, 22.87], [7.196, 1.727, 18.808], [4.514, 2.551, 16.539], [9.68, 6.877, 21.007], [0.636, 1.589, 22.872], [0.49, 3.053, 13.963], [2.224, 8.17, 18.895], [4.638, -0.288, 20.978], [0.969, 6.838, 24.682], [2.114, 8.587, 24.256], [10.025, 3.338, 23.158], [9.822, -0.115, 20.982], [8.658, 6.841, 24.632], [8.658, -0.161, 24.63], [9.727, 3.37, 20.96], [8.544, 8.682, 20.427], [4.776, -0.158, 23.154], [9.513, 9.142, 17.009], [5.887, 8.591, 22.866], [7.305, -0.145, 20.658], [8.609, 5.092, 22.672], [4.613, 5.656, 18.887], [9.938, 5.33, 16.395], [1.816, 1.941, 19.45], [0.499, 5.0, 14.926], [6.489, 5.096, 14.14], [10.663, 3.692, 17.179], [0.355, 6.745, 17.278], [9.203, 2.528, 14.734], [0.611, 1.398, 12.81], [9.652, 8.155, 15.267], [5.602, -0.024, 17.016], [6.086, 6.786, 18.546], [4.613, 4.182, 14.221], [7.939, 1.944, 15.972], [10.11, 8.618, 19.138], [5.989, 3.23, 19.125], [3.527, 3.916, 15.71], [8.655, 0.216, 16.194], [7.177, 4.84, 18.823], [2.172, -0.292, 20.611], [9.809, 1.589, 19.058], [2.054, 6.823, 20.985], [4.852, 0.608, 15.449], [1.574, 8.054, 11.816], [7.237, 6.959, 20.138]]}, "run_times": ["melt and quench of 2 cells with the learned potential PET-MAD, 64 runs (168 atoms): 2,813 to 6,024 s each on 4 vCPUs (AMD EPYC, Intel Xeon).", "r²SCAN relaxation, 128 runs (168 atoms): 122 to 810 s each on 16 vCPUs (AMD EPYC, Intel Xeon).", "HSE06 single point, 4 runs (168 atoms): 427 to 714 s each on 16 vCPUs (AMD EPYC, Intel Xeon)."]}